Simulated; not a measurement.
{"series": "Guests put into the same voids of amorphous Ru₅₀Ti₅₀, in which only the guest changes", "guest": "Cu", "host": "amorphous Ru₅₀Ti₅₀", "what": "One extra Cu atom, put in turn into each cell's roomiest void and the roomiest that lies 4.5 Å or more from that, and the lowest way that was found out of the place in which it comes to rest. That can be the site of a host atom, which it has pushed away. These are single hops, often uphill or with neighbours moving too, and not a path across the film.", "method": "Plane-wave PAW DFT in our DFT code, in neutral cells at the host's own lattice, with a Gaussian smearing of 0.1 eV and no vibrational terms. r²SCAN relaxed the atoms to about 0.025 eV/Å, and ran climbing-image elastic bands to 0.06, at the one k-point (¼, ¼, ¼) and without the program's default test that a top has only one unstable direction. Its energies are single points with a search for lower electronic states, on a shifted 2×2×2 mesh, with a smooth cutoff centred on 510 eV, and are extrapolated to no smearing. PBEsol and RPBE have the same structures, scaled to the host's volume in that functional, with no relaxation or search of their own, so a very low barrier can come out negative. They start from r²SCAN's state, or for a foreign guest from V to Ni afresh, with a moment on it.", "search": "The learned potential PET-MAD-S 1.6 let the guest fall, up to six times, to any lower state that it found within 2 Å or behind a barrier under 0.3 eV. It then pulled it in up to 16 directions until it rested in a well 2 Å or more away, and relaxed up to six of those paths. r²SCAN ran up to four of the lowest. From r²SCAN's start, another learned potential then made bands to up to 32 points around the guest, and r²SCAN ran up to three of the lowest. Where r²SCAN met a lower start, both searches proposed again from there, for up to six rounds in all. r²SCAN's lowest band from the last start that moves the guest 1.8 Å or more is given, with any that ends in a well preferred.", "definitions": "The solution energy is the cell's with the guest, less the host's and that of an atom of the guest's element. Where the host relaxed to a lower state once the guest was taken out, that state is the reference (host_settled_by_eV). The barrier is the path's top over its start, and the top over the element is the sum of those two. Any settling of the glass along the path counts in its top and end. An element's reference is its crystal, relaxed in each functional: face-centred cubic Cu. A rate is (kT/h) exp(−barrier/kT), with that prefactor assumed, for a guest that is already at the start. It ignores the hop back, and so is no rate of diffusion. Neighbours lie within 0.45 Å of the sum of the two covalent radii. Charges and volumes are Bader's, and are null where the program warned of unstable basins at or beside the guest, and for Be, whose charges proved erratic. Moments are Hirshfeld's, and in a host that is otherwise no magnet a small one on the cell alone may be an artefact. atoms_near lists those within 3.6 Å of the guest, by their x, y and z from it in Å. band is at the one k-point, and gives each image's distance of the guest from its start in Å, and its energy in eV. Of the other bands, an unfinished one was usually stopped as too high, so its top is no saddle, and one to no well ends under 0.05 eV below its top. band's_warnings are the program's own codes. estimated_change_at_a_relaxed_volume_eV comes from the pressures and the bulk modulus, and isn't included in any value.", "lab_check": "This missed its check. In 16 scored cases in glasses of metals alone, the main method's mean barrier was on average 48% from the measured activation energy of diffusion (Hahn et al., 1987; Dörner and Mehrer, 1991; Sharma et al., 1994; Faupel et al., 2003; Rigoni et al., 2024), and too low in all, where our mark was 20%. So these single hops' barriers and rates shouldn't be taken for those of long-range diffusion. Changes between guests in one glass were off by a mean of 0.18 eV, or 65% of their measured size, and 8 of the 8 over 0.3 eV had the right sign. Ag's mean barrier in CuZr was 32% over a doubtful measurement that we had set aside beforehand. No solution energy was checked.", "known_errors": "Sites differ, so in nitrides and carbides a case's mean solution energy has a standard error of about 0.24 eV (34% of its typical size), and its mean barrier one of 0.23 eV (18%). In other hosts those are 0.16 eV (26%) and 0.18 eV (16%). A missed path leaves a barrier too high, and a missed site leaves a solution energy too high and usually its barrier too low. A settling of the glass that no run exposed counts as binding, and leaves a solution energy too low. The later rounds of the search lowered the first round's top by over 0.1 eV in 161 of 791 voids. In 5% of hops the motion across the top is chiefly the host's, so the barrier of the guest's own step may differ. In 15 cases, a search twice as hard from another seed moved 90 solution energies by a mean of 0.24 eV (31% of their mean size): 22 down and 14 up by over 0.1 eV, and at worst by 2.0. It moved 88 barriers by a mean of 0.29 eV (22% of their mean size): 22 down and 24 up by over 0.1 eV, and at worst by 2.5. It moved those 15 cases' mean barriers by a mean of 0.16 eV (12% of their mean size). Going from the one k-point to the mesh moved 1309 barriers of voids and vacancies by a mean of 0.05 eV (5% of their mean size), and a 3×3×3 mesh then moved 16 voids' barriers by a mean of 0.02 eV (1% of their mean size). VASP's r²SCAN, on the same structures, differed from 23 barriers by a mean of 0.005 eV (0.5% of their mean size). The test of a top's order left 13 voids' barriers unchanged, 12 of them in metallic glasses. Three more, in trial cells of nitrides, gave no comparison, as the repeat found a lower start. No larger cell was tried.", "the_host": {"cells": "3 periodic cells with no surface, chosen from four or five for a low energy and no strong Bragg peak, though so small a cell can be partly ordered or demixed. Learned potentials quenched them from the melt (NEP89, under 1 GPa, at about 100 K/ps; PET-MAD-S 1.6 at about 100 and 2000 K/ps). The learned PET-MAD-S 1.6 annealed each briefly and kept whichever of 510 or more local disturbances, swaps of unlike atoms among them, lowered it, and r²SCAN relaxed it to about zero stress. Such a glass can still settle further, and a deposited film can be more porous, less pure or crystalline.", "atoms_in_a_cell": {"Ru": 50, "Ti": 50}, "in_r²SCAN_without_spin": {"density_g_cm3": 8.17, "one_cell's_rough_bulk_modulus_GPa": 200, "states_at_the_Fermi_level_per_eV_and_atom": 0.7, "mean_Bader_charges_e": {"Ru": -1.29, "Ti": 1.29}}}, "over_the_voids": {"solution_energy_eV": {"count": 6, "mean": {"r²SCAN": 0.35, "PBEsol": 0.24, "RPBE": 0.33}, "r²SCAN's_range": [1.53], "r²SCAN's_standard_error": 0.28, "methods'_agreement_beyond_0.05_eV": {"on_each_member's_sign": {"agree": 4, "disagree": 0, "too_close_to_tell": 2}, "on_each_pair's_order": {"agree": 15, "disagree": 0}}}, "barrier_eV": {"count": 6, "mean": {"r²SCAN": 0.91, "PBEsol": 0.97, "RPBE": 0.88}, "r²SCAN's_range": [0.51, 1.37], "r²SCAN's_standard_error": 0.15, "methods'_agreement_beyond_0.05_eV": {"on_each_member's_sign": {"agree": 6, "disagree": 0}, "on_each_pair's_order": {"agree": 14, "disagree": 0, "too_close_to_tell": 1}}}, "top_over_the_element_eV": {"count": 6, "mean": {"r²SCAN": 1.26, "PBEsol": 1.21, "RPBE": 1.21}, "r²SCAN's_range": [0.55, 2.09], "r²SCAN's_standard_error": 0.23, "methods'_agreement_beyond_0.05_eV": {"on_each_member's_sign": {"agree": 6, "disagree": 0}, "on_each_pair's_order": {"agree": 14, "disagree": 0, "too_close_to_tell": 1}}}}, "voids": [{"cell": 1, "solution_energy_eV": {"PBEsol": 0.42}, "barrier_eV": {"PBEsol": 1.28, "RPBE": 1.17}, "top_over_the_element_eV": {"PBEsol": 1.7, "RPBE": 1.66}, "end_over_start_eV": {"PBEsol": 0.34, "RPBE": 0.27}, "log10_of_the_hop's_rate_per_s": {"100 °C": {"r²SCAN": -4.3, "PBEsol": -4.4, "RPBE": -2.9, "spread": 1.5}, "400 °C": {"r²SCAN": 3.6, "PBEsol": 3.6, "RPBE": 4.4, "spread": 0.8}}, "in_r²SCAN": {"start's_distance_from_the_void_Å": 0.3, "at_the_start": {"neighbours": {"Ru": {"count": 6, "shortest_Å": 2.48, "mean_Å": 2.68}, "Ti": {"count": 5, "shortest_Å": 2.38, "mean_Å": 2.62}}, "charge_e": -0.54, "volume_Å³": 12.8, "moment_μB": 0.0, "atoms_near": "Ti 0.73 0.39 2.23; Ti -1.13 2.01 -0.60; Ru 2.33 -0.86 -0.06; Ti 0.84 -0.64 -2.30; Ti -1.83 -1.47 1.04; Ru 0.07 -2.51 -0.57; Ru -1.91 -0.74 -1.57; Ru -1.56 1.20 1.90; Ru 1.21 1.74 -1.77; Ru 0.93 2.63 0.81; Ti 0.93 -2.45 1.92; Ti 3.11 1.47 0.09"}, "host_atoms_displaced_over_1_Å_at_the_start": {}, "rise_in_the_cell's_pressure_on_insertion_GPa": 1.27, "estimated_change_at_a_relaxed_volume_eV": {"solution_energy": -0.04, "barrier": -0.04}, "at_the_top": {"neighbours": {"Ru": {"count": 3, "shortest_Å": 2.39, "mean_Å": 2.67}, "Ti": {"count": 5, "shortest_Å": 2.26, "mean_Å": 2.53}}, "charge_e": -0.74, "volume_Å³": 15.2, "moment_μB": 0.0, "atoms_near": "Ti -0.30 -2.20 -0.46; Ti 2.28 0.65 0.23; Ru -0.17 2.35 0.41; Ti -1.56 -0.33 2.04; Ti -2.08 0.88 -1.33; Ti 0.59 1.79 -2.05; Ru -0.26 -0.52 -2.74; Ru 0.79 -1.54 2.22; Ru -3.12 -0.93 0.16; Ru -2.67 1.60 1.25; Ti 2.46 -2.27 0.56; Ru 1.69 -2.37 -1.94; Ti 1.20 0.85 3.18"}, "moving_most_across_the_top": "the guest", "at_the_end": {"neighbours": {"Ru": {"count": 4, "shortest_Å": 2.4, "mean_Å": 2.64}, "Ti": {"count": 5, "shortest_Å": 2.4, "mean_Å": 2.6}}, "charge_e": -0.72, "volume_Å³": 15.0, "moment_μB": 0.0}, "jump_Å": 3.48, "neighbours_left_behind": 8, "other_atoms_that_moved_over_1_Å": ["Ru 1.3"], "band": [[0.0, 0.0], [0.4, 0.2], [0.7, 0.39], [1.3, 0.88], [1.6, 1.19], [2.1, 1.32], [2.4, 1.25], [2.8, 0.82], [3.1, 0.53], [3.5, 0.49]], "other_bands'_tops_eV": ["1.32", "1.54 (unfinished)", "1.80 (unfinished)"], "proposed_paths_that_gave_no_band": 2, "moved_with_spin": false, "rise_in_the_cell's_pressure_from_start_to_top_GPa": 0.6}}, {"cell": 1, "took_the_site_of_a_host_atom": "Ti", "doubts": ["Some of these results are doubtful; see the notes after them."], "solution_energy_eV": {"r²SCAN": 1.53, "RPBE": 1.42}, "barrier_eV": {"r²SCAN": 0.55, "PBEsol": 0.48}, "top_over_the_element_eV": {"r²SCAN": 2.09, "PBEsol": 1.99, "RPBE": 1.92}, "end_over_start_eV": {"r²SCAN": -0.1, "PBEsol": -0.17, "RPBE": -0.09}, "log10_of_the_hop's_rate_per_s": {"100 °C": {"r²SCAN": 5.4, "PBEsol": 6.4, "RPBE": 6.1, "spread": 1.0}, "400 °C": {"r²SCAN": 9.0, "PBEsol": 9.5, "RPBE": 9.4, "spread": 0.5}}, "in_r²SCAN": {"start's_distance_from_the_void_Å": 1.3, "at_the_start": {"neighbours": {"Ru": {"count": 4, "shortest_Å": 2.36, "mean_Å": 2.6}, "Ti": {"count": 6, "shortest_Å": 2.37, "mean_Å": 2.72}}, "charge_e": -0.68, "volume_Å³": 14.8, "moment_μB": 0.0, "atoms_near": "Ru 0.75 2.16 -0.60; Ti 0.68 -2.26 0.23; Ru -1.32 -1.45 -1.60; Ti -2.41 -0.47 0.68; Ti -0.63 1.77 1.73; Ru 2.22 0.68 1.23; Ti 0.09 0.34 -2.81; Ru 0.12 -0.63 2.81; Ti 2.69 0.29 -1.17; Ti -2.28 1.41 -1.48"}, "host_atoms_displaced_over_1_Å_at_the_start": {"Ru": 1, "Ti": 1}, "rise_in_the_cell's_pressure_on_insertion_GPa": 2.02, "estimated_change_at_a_relaxed_volume_eV": {"solution_energy": -0.09, "barrier": 0.01}, "at_the_top": {"neighbours": {"Ru": {"count": 4, "shortest_Å": 2.66, "mean_Å": 2.71}, "Ti": {"count": 6, "shortest_Å": 2.33, "mean_Å": 2.63}}, "charge_e": -0.7, "volume_Å³": 14.4, "moment_μB": 0.0, "atoms_near": "Ti 0.56 1.83 1.33; Ti -2.14 -0.94 -0.19; Ti 1.84 -1.41 -0.43; Ru -0.20 -1.52 -2.18; Ti -1.26 1.23 -2.06; Ru 1.74 1.75 -1.14; Ru 1.31 -0.80 2.26; Ru -1.97 1.70 0.86; Ti -1.09 -0.16 2.78; Ti -0.25 -2.64 1.50; Ru 3.33 0.45 0.59; Ru -0.32 3.39 -0.92"}, "moving_most_across_the_top": "Ru, 4.1 Å from the guest", "at_the_end": {"neighbours": {"Ru": {"count": 5, "shortest_Å": 2.41, "mean_Å": 2.6}, "Ti": {"count": 4, "shortest_Å": 2.44, "mean_Å": 2.5}}, "charge_e": -0.54, "volume_Å³": 13.1, "moment_μB": 0.0}, "jump_Å": 4.01, "neighbours_left_behind": 8, "other_atoms_that_moved_over_1_Å": ["Ti 1.6", "Ti 1.5"], "band": [[0.0, 0.0], [0.6, 0.22], [1.2, 0.45], [1.7, 0.33], [2.7, 0.04], [3.0, 0.3], [3.7, -0.4], [4.0, -0.76], [3.8, 0.15], [3.9, 0.2], [4.0, -0.11]], "band's_warnings": ["neb_end_point"], "other_bands'_tops_eV": ["0.45", "0.45", "0.55", "0.59 (unfinished)", "0.63 (unfinished)"], "moved_with_spin": false, "rise_in_the_cell's_pressure_from_start_to_top_GPa": -0.16}, "notes_on_the_results": {"doubts": ["Between its ends the band dips 0.7 eV below both, so the barrier isn't that of leaving the lowest state on the way."]}}, {"cell": 2, "solution_energy_eV": {"PBEsol": -0.75, "RPBE": -0.6}, "barrier_eV": {"r²SCAN": 1.37, "PBEsol": 1.58, "RPBE": 1.48}, "top_over_the_element_eV": {"r²SCAN": 0.87, "PBEsol": 0.83, "RPBE": 0.89}, "end_over_start_eV": {"r²SCAN": -0.95, "PBEsol": -0.67, "RPBE": -0.65}, "log10_of_the_hop's_rate_per_s": {"100 °C": {"r²SCAN": -5.7, "PBEsol": -8.5, "RPBE": -7.1, "spread": 2.8}, "400 °C": {"r²SCAN": 2.9, "PBEsol": 1.3, "RPBE": 2.0, "spread": 1.6}}, "in_r²SCAN": {"start's_distance_from_the_void_Å": 1.1, "at_the_start": {"neighbours": {"Ru": {"count": 6, "shortest_Å": 2.48, "mean_Å": 2.66}, "Ti": {"count": 5, "shortest_Å": 2.53, "mean_Å": 2.82}}, "charge_e": -0.57, "volume_Å³": 15.0, "moment_μB": 0.0}, "host_atoms_displaced_over_1_Å_at_the_start": {"Ru": 1}, "rise_in_the_cell's_pressure_on_insertion_GPa": 1.07, "estimated_change_at_a_relaxed_volume_eV": {"solution_energy": -0.03, "barrier": -0.02}, "at_the_top": {"neighbours": {"Ru": {"count": 6, "shortest_Å": 2.38, "mean_Å": 2.73}, "Ti": {"count": 5, "shortest_Å": 2.46, "mean_Å": 2.71}}, "charge_e": -0.43, "volume_Å³": 13.7, "moment_μB": 0.0, "cell's_moment_μB": 0.4}, "moving_most_across_the_top": "the guest", "at_the_end": {"neighbours": {"Ru": {"count": 5, "shortest_Å": 2.45, "mean_Å": 2.55}, "Ti": {"count": 5, "shortest_Å": 2.49, "mean_Å": 2.63}}, "charge_e": -0.67, "volume_Å³": 13.6, "moment_μB": 0.0}, "jump_Å": 3.02, "neighbours_left_behind": 6, "other_atoms_that_moved_over_1_Å": ["Ru 2.1", "Ru 2.0", "Ti 1.7", "Ti 1.4", "Ti 1.1", "Ti 1.1", "Ti 1.1", "Ru 1.1", "Ti 1.1", "Ru 1.1", "Ru 1.0"], "band": [[0.0, 0.0], [1.1, 0.54], [1.5, 0.85], [1.5, 0.75], [1.6, 1.21], [1.8, 1.24], [1.9], [2.7, 0.92], [3.1, -0.07], [3.0, -0.35], [3.0, -0.8]], "other_bands'_tops_eV": ["1.79", "2.04 (unfinished)", "2.04 (unfinished)", "2.29 (unfinished)", "2.39 (unfinished)"], "moved_with_spin": false, "rise_in_the_cell's_pressure_from_start_to_top_GPa": 0.35}}, {"cell": 2, "doubts": ["Some of these results are doubtful; see the notes after them."], "solution_energy_eV": {"r²SCAN": 0.17, "PBEsol": 0.03, "RPBE": 0.18}, "barrier_eV": {"r²SCAN": 0.96, "PBEsol": 1.07, "RPBE": 0.94}, "top_over_the_element_eV": {"r²SCAN": 1.13, "PBEsol": 1.1, "RPBE": 1.11}, "end_over_start_eV": {"r²SCAN": -0.01, "PBEsol": 0.07, "RPBE": 0.01}, "log10_of_the_hop's_rate_per_s": {"100 °C": {"r²SCAN": 0.0, "PBEsol": -1.5, "RPBE": 0.2, "spread": 1.7}, "400 °C": {"r²SCAN": 6.0, "PBEsol": 5.1, "RPBE": 6.1, "spread": 1.0}}, "host_settled_by_eV": {"r²SCAN": 1.57}, "in_r²SCAN": {"start's_distance_from_the_void_Å": 0.9, "at_the_start": {"neighbours": {"Ru": {"count": 5, "shortest_Å": 2.48, "mean_Å": 2.8}, "Ti": {"count": 7, "shortest_Å": 2.44, "mean_Å": 2.78}}, "charge_e": -0.76, "volume_Å³": 15.2, "moment_μB": 0.0}, "host_atoms_displaced_over_1_Å_at_the_start": {"Ru": 2, "Ti": 3}, "rise_in_the_cell's_pressure_on_insertion_GPa": 1.34, "estimated_change_at_a_relaxed_volume_eV": {"solution_energy": -0.02, "barrier": -0.03}, "at_the_top": {"neighbours": {"Ru": {"count": 3, "shortest_Å": 2.37, "mean_Å": 2.56}, "Ti": {"count": 5, "shortest_Å": 2.39, "mean_Å": 2.54}}, "charge_e": -0.87, "volume_Å³": 15.9, "moment_μB": 0.0, "atoms_near": "Ru -2.07 -1.11 0.29; Ti 0.76 0.05 -2.26; Ti -0.08 0.55 2.40; Ru -0.04 2.26 -1.02; Ti 0.70 -2.16 1.14; Ti 2.57 0.20 0.18; Ti -2.10 0.60 -1.64; Ru -2.12 1.69 0.78; Ru -0.07 3.15 1.50; Ti -1.65 -2.19 -2.18"}, "moving_most_across_the_top": "the guest", "at_the_end": {"neighbours": {"Ru": {"count": 6, "shortest_Å": 2.44, "mean_Å": 2.77}, "Ti": {"count": 5, "shortest_Å": 2.39, "mean_Å": 2.61}}, "charge_e": -0.64, "volume_Å³": 14.0, "moment_μB": 0.0}, "jump_Å": 2.48, "neighbours_left_behind": 7, "other_atoms_that_moved_over_1_Å": ["Ti 1.7", "Ru 1.3", "Ru 1.3", "Ti 1.1"], "band": [[0.0, 0.0], [0.1, 0.03], [0.1, 0.16], [0.1, 0.17], [0.3, 0.17], [0.8, 0.49], [1.2, 0.75], [1.7, 0.92], [2.2, 0.6], [2.4, 0.14], [2.5, -0.01]], "other_bands'_tops_eV": ["0.93", "0.93", "0.93", "0.93", "0.93", "1.02"], "moved_with_spin": false, "rise_in_the_cell's_pressure_from_start_to_top_GPa": 0.48}, "notes_on_the_results": {"doubts": ["The host settled by 1.6 eV around this guest, so its cell is no longer quite the one that other guests met."]}}, {"cell": 3, "solution_energy_eV": {"r²SCAN": 0.04, "PBEsol": -0.04, "RPBE": 0.09}, "barrier_eV": {"r²SCAN": 0.51, "PBEsol": 0.6, "RPBE": 0.47}, "top_over_the_element_eV": {"r²SCAN": 0.55, "PBEsol": 0.56, "RPBE": 0.56}, "end_over_start_eV": {"r²SCAN": 0.43, "PBEsol": 0.49, "RPBE": 0.35}, "log10_of_the_hop's_rate_per_s": {"100 °C": {"r²SCAN": 6.0, "PBEsol": 4.7, "RPBE": 6.5, "spread": 1.8}, "400 °C": {"r²SCAN": 9.3, "PBEsol": 8.6, "RPBE": 9.6, "spread": 1.0}}, "host_settled_by_eV": {"r²SCAN": 0.29}, "in_r²SCAN": {"start's_distance_from_the_void_Å": 0.4, "at_the_start": {"neighbours": {"Ru": {"count": 5, "shortest_Å": 2.46, "mean_Å": 2.64}, "Ti": {"count": 5, "shortest_Å": 2.39, "mean_Å": 2.48}}, "charge_e": -0.77, "volume_Å³": 13.4, "moment_μB": 0.0, "atoms_near": "Ti -0.82 2.21 0.42; Ti 0.51 -0.40 -2.35; Ru -1.05 -2.18 -0.48; Ti 2.19 1.15 0.07; Ti 0.37 -1.60 1.90; Ti -2.30 -0.53 1.02; Ru 2.09 -1.48 -0.49; Ru 0.47 0.96 2.43; Ru -1.92 0.59 -1.83; Ru 0.68 1.97 -1.81"}, "host_atoms_displaced_over_1_Å_at_the_start": {}, "rise_in_the_cell's_pressure_on_insertion_GPa": 1.1, "estimated_change_at_a_relaxed_volume_eV": {"solution_energy": -0.02, "barrier": -0.02}, "at_the_top": {"neighbours": {"Ru": {"count": 3, "shortest_Å": 2.39, "mean_Å": 2.6}, "Ti": {"count": 7, "shortest_Å": 2.38, "mean_Å": 2.78}}, "charge_e": -0.77, "volume_Å³": 15.7, "moment_μB": 0.0, "atoms_near": "Ti 1.52 0.93 -1.57; Ru 0.16 -2.18 0.96; Ti -1.55 0.13 1.92; Ru -1.48 1.69 -1.24; Ti -1.43 -1.22 -1.98; Ti -0.08 2.52 1.03; Ru 2.78 -0.52 0.20; Ti 1.46 -2.13 -1.29; Ti 1.32 -0.55 2.58; Ti -3.29 0.26 -0.17; Ti -2.31 -2.56 0.58; Ru -0.13 0.54 -3.50; Ti 2.86 1.97 0.92"}, "moving_most_across_the_top": "the guest", "at_the_end": {"neighbours": {"Ru": {"count": 3, "shortest_Å": 2.43, "mean_Å": 2.63}, "Ti": {"count": 7, "shortest_Å": 2.47, "mean_Å": 2.76}}, "charge_e": -0.82, "volume_Å³": 16.1, "moment_μB": 0.0}, "jump_Å": 2.07, "neighbours_left_behind": 5, "other_atoms_that_moved_over_1_Å": ["Ru 1.1"], "band": [[0.0, 0.0], [0.1, 0.17], [0.3, 0.27], [0.5, 0.29], [0.9, 0.4], [1.4, 0.5], [1.8, 0.46], [2.1, 0.43]], "other_bands'_tops_eV": ["0.50", "0.50", "0.90 (unfinished)", "1.26 (unfinished)", "1.43 (unfinished)"], "moved_with_spin": false, "rise_in_the_cell's_pressure_from_start_to_top_GPa": 0.35}}, {"cell": 3, "solution_energy_eV": {"r²SCAN": 0.37, "PBEsol": 0.29, "RPBE": 0.38}, "barrier_eV": {"r²SCAN": 0.79, "PBEsol": 0.8, "RPBE": 0.73}, "top_over_the_element_eV": {"r²SCAN": 1.16, "PBEsol": 1.1, "RPBE": 1.1}, "end_over_start_eV": {"r²SCAN": 0.52, "PBEsol": 0.57}, "log10_of_the_hop's_rate_per_s": {"100 °C": {"r²SCAN": 2.2, "PBEsol": 2.0, "RPBE": 3.1, "spread": 1.1}, "400 °C": {"r²SCAN": 7.2, "PBEsol": 7.1, "RPBE": 7.7, "spread": 0.6}}, "host_settled_by_eV": {"r²SCAN": 0.29}, "in_r²SCAN": {"start's_distance_from_the_void_Å": 0.8, "at_the_start": {"neighbours": {"Ru": {"count": 5, "shortest_Å": 2.5, "mean_Å": 2.72}, "Ti": {"count": 6, "shortest_Å": 2.36, "mean_Å": 2.65}}, "charge_e": -0.64, "volume_Å³": 14.1, "moment_μB": 0.0}, "host_atoms_displaced_over_1_Å_at_the_start": {"Ti": 1}, "rise_in_the_cell's_pressure_on_insertion_GPa": 1.14, "estimated_change_at_a_relaxed_volume_eV": {"solution_energy": -0.02, "barrier": -0.01}, "at_the_top": {"neighbours": {"Ru": {"count": 4, "shortest_Å": 2.64, "mean_Å": 2.69}, "Ti": {"count": 6, "shortest_Å": 2.4, "mean_Å": 2.74}}, "charge_e": -0.61, "volume_Å³": 14.8, "moment_μB": 0.0, "atoms_near": "Ti -1.75 -0.89 1.39; Ti 0.84 -1.36 -1.83; Ti 2.13 1.04 0.69; Ti -0.83 2.36 -0.43; Ru -2.05 -0.85 -1.42; Ru 2.07 -1.57 0.45; Ru -1.50 1.52 1.72; Ru 1.34 1.91 -1.47; Ti 1.11 -1.14 2.87; Ru -0.49 0.86 -3.15; Ti -1.04 -3.04 -0.80; Ru -0.75 -3.10 1.44"}, "moving_most_across_the_top": "the guest", "at_the_end": {"neighbours": {"Ru": {"count": 4, "shortest_Å": 2.46, "mean_Å": 2.57}, "Ti": {"count": 5, "shortest_Å": 2.42, "mean_Å": 2.56}}, "charge_e": -0.7, "volume_Å³": 14.3, "moment_μB": 0.0}, "jump_Å": 2.52, "neighbours_left_behind": 6, "other_atoms_that_moved_over_1_Å": ["Ti 1.2", "Ti 1.1"], "band": [[0.0, 0.0], [0.4, 0.22], [0.9, 0.32], [1.4, 0.58], [1.7, 0.76], [2.2, 0.61], [2.5, 0.46]], "other_bands'_tops_eV": ["0.76", "0.76", "0.76", "1.37 (unfinished)"], "moved_with_spin": false, "rise_in_the_cell's_pressure_from_start_to_top_GPa": 0.24}}], "run_times": ["a search for paths on the learned potential PET-MAD-S 1.6 (101 atoms): 1,507 s on 16 vCPUs (Intel Xeon).", "r²SCAN relaxations and elastic bands in our DFT code, for a guest in a void, 14 runs (101 atoms): 45 to 126 s each on one H200.", "searches for saddles and their ends with a learned potential, and not DFT, 7 runs (101 atoms): 91 to 191 s each on one shared H100.", "searches for lower electronic states, and single points in r²SCAN, PBEsol and RPBE, in our DFT code, 11 runs (100 to 101 atoms): 36 to 125 s each on one H200.", "a search for paths on the learned potential PET-MAD-S 1.6 (101 atoms): 1,010 s on 4 vCPUs (Intel Xeon).", "r²SCAN relaxation of an element's crystal in our DFT code (1 atoms): 9 s on 8 vCPUs (AMD EPYC).", "PBEsol relaxation of an element's crystal in our DFT code (1 atoms): 7 s on 8 vCPUs (AMD EPYC).", "RPBE relaxation of an element's crystal in our DFT code (1 atoms): 8 s on 8 vCPUs (AMD EPYC).", "searches for lower electronic states, and single points in r²SCAN, PBEsol and RPBE, in our DFT code (100 atoms): 43 s on one H100."]}